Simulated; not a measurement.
{"film": "amorphous In–Ga–Zn oxide (In:Ga:Zn = 1:3:6)", "defect": "an oxygen vacancy", "method": "Plane-wave PAW DFT in VASP 6.6.1, with the potentials In_d, Ga_d_GW, Zn, O and H, at 450 eV, in a periodic amorphous cell of about 72 metal atoms, made self-consistent at the one k-point (¼, ¼, ¼). Each run begins with a rough one in PBEsol, which in a charged cell gives a BRMIX warning, as it starts from neutral atoms. Every run is a single point at a structure that r²SCAN relaxed in our DFT code, in a cell that a learned potential had quenched. A defect's structure is a minimum from a search about one site. It needn't be the lowest there, nor its charge the stable one. The cell has one defect for about 100 O, and a uniform background cancels any charge. Its O are matched to the perfect film's by the least movement, which also names any vacant site, and a distance from the defect is from the nearest of that site and its H. The O K edge is the absorption of X-rays by one O's 1s electron, in the dipole approximation, as the mean of three polarisations. The cell is made self-consistent, without spin, with a whole 1s electron or half of one taken from that O and from the cell, in the meta-GGA r²SCAN or LAK. With that density held, the empty levels are found at four special k-points. A line's energy is its level, plus the cost in total energy of the whole hole in the same functional, plus one constant for each method, which puts crystalline ZnO's highest peak at 537.6 eV, the median of seven published spectra, which span 1.1 eV. Lines are Gaussians, 1 eV wide at half height, and there are no vibrations or excitations of a second electron. Everything is for 528 to 548 eV. The edge is where the cross-section first reaches 0.25 Mb, the mean energy is weighted by it, and a peak is a maximum that stands out by 3% of the highest. An initial-state shift is the depth of r²SCAN's 1s level with no hole, less the mean in the perfect cell. For that, the levels of the half of the atoms that lie furthest from the defect are aligned with the perfect cell's. The O is the hydroxyl's, or at a vacancy the one within 4 Å whose level the vacancy changes most, up or down. It's compared with the O at the same site of the perfect film. A film's spectrum would be the mean over all its O. In, Ga and Zn count as bonded to O within 2.65, 2.35 and 2.5 Å, and to H within 2.45, 2.2 and 2.25, and H to O within 1.3.", "film's_making": "The film is modelled by 8 cubic, periodic and stoichiometric cells of 154 atoms, with no surface and no hydrogen of their own. A learned potential cooled each from a melt, at 10 K/ps from 1,900 to 700 K, at no pressure. r²SCAN relaxed the cells to zero pressure, though a cube keeps a shear stress of about 1 GPa, and aged them: it put a vacancy (neutral, and +2) or a proton at each O, or a hydride beside each metal atom, relaxed, undid that and relaxed again, and kept any form that was over 0.04 eV lower with no O–O or metal–metal bond. A wider search can still find lower ones. A sputtered or ALD film isn't made so, and its structure may differ.", "known_errors": "At three sites in r²SCAN with a whole hole, a 3×3×3 mesh in place of the four k-points changed the cross-section by 1% on average, and moved the edge and peaks by at most 0.1 eV, though a faint peak can come or go. No larger cell was tried, and no second code has repeated a spectrum.", "lab_check": "Six measured peaks of crystalline β-Ga₂O₃, In₂O₃ and Mg(OH)₂ were compared with our nearest ones. On the scale that we had fixed beforehand, from the highest peaks of ZnO and MgO, r²SCAN's with a whole hole were 1.0 eV off on average, or 30% of the peaks' spacing, which misses our bar of 15%. That matched different peaks of MgO, so after seeing the spectra we set the scale here on ZnO alone. On it the miss is 0.5 eV (15%) with a whole hole in either functional, which is no fresh test. Half a hole does as well on the oxides, but gives no separate first peak in the hydroxide. The heights weren't checked, and we found no measured spectrum of a film like these or of a defect.", "series": "O K edges: oxygen vacancies in amorphous In–Ga–Zn oxide (In:Ga:Zn = 1:3:6)", "cell": {"name": "cell 1, site 138", "atoms_with_no_defect": "In7 Ga21 Zn42 O84", "side_Å": 12.53, "film's_density_g/cm³": 5.44}, "charge": "0", "metals_about_the_vacant_site_in_the_perfect_film": "Ga2Zn2", "atoms_within_4_Å_of_the_defect_or_described_below,_by_their_numbers_in_this_cell,_xyz_in_Å": "the vacant site: 0.00 0.00 0.00; Ga 25: -0.16 0.81 1.17; Ga 15: 1.33 -0.03 -0.96; Zn 69: -0.96 0.98 -1.62; O 134: -0.26 -0.69 2.26; Zn 50: -0.60 -2.23 1.05; O 126: 0.77 0.72 -2.63; O 84: -1.86 1.58 1.48; O 86: 1.69 -1.70 -1.67; O 74: 1.03 2.00 1.93; O 108: 2.93 0.58 -0.33; O 147: -2.15 -0.37 -2.23; O 123: -0.91 -3.04 -0.62; Zn 42: 2.69 1.22 1.49; Zn 63: -3.17 0.01 1.19; O 145: -1.64 2.69 -1.31; O 130: -2.57 -1.84 1.47; Zn 39: -1.51 -2.23 -2.26; Zn 34: 1.39 -1.37 3.03; O 79: 1.07 -3.05 2.01; Zn 66: -1.91 3.31 0.48; Zn 48: 0.95 -1.19 -3.62", "O": "atom 79", "is": "the most changed O within 4 Å", "neighbours_(and_how_many_O_each_metal_has)": "Zn at 1.88 Å (4 O), Zn at 1.99 Å (4 O), Zn at 2.03 Å (4 O), Zn at 2.09 Å (4 O)", "from_the_defect_Å": 3.8, "in_the_perfect_film": "Zn at 1.91 Å (4 O), Zn at 1.98 Å (4 O), Zn at 1.99 Å (4 O), Zn at 2.08 Å (5 O)", "moved_from_there_Å": 0.39, "initial-state_shift_in_r²SCAN_eV": -0.23, "of_which_the_change_from_the_perfect_film_eV": -0.4, "absorption_in_the_perfect_film": {"cross-section_in_Mb_at_every_0.5_eV_from_528_eV": {"r²SCAN, whole hole": "0.00 0.00 0.00 0.00 0.00 0.02 0.07 0.13 0.25 0.43 0.60 0.77 0.90 0.95 1.00 1.02 1.04 0.97 0.84 0.81 0.78 0.67 0.58 0.55 0.53 0.52 0.45 0.37 0.32 0.32 0.32 0.33 0.34 0.35 0.33 0.33 0.36 0.38 0.37 0.37 0.40", "r²SCAN, half a hole": "0.00 0.00 0.00 0.00 0.01 0.05 0.10 0.18 0.29 0.39 0.52 0.69 0.84 0.95 0.99 1.06 1.13 1.08 1.08 1.12 1.02 0.87 0.79 0.75 0.74 0.69 0.57 0.46 0.43 0.43 0.42 0.41 0.42 0.41 0.39 0.40 0.41 0.40 0.41 0.44 0.44", "LAK, whole hole": "0.00 0.00 0.00 0.00 0.01 0.04 0.11 0.16 0.29 0.47 0.63 0.76 0.88 0.94 0.98 0.99 0.99 0.91 0.81 0.78 0.74 0.63 0.55 0.52 0.52 0.50 0.43 0.35 0.30 0.31 0.31 0.31 0.33 0.34 0.33 0.33 0.35 0.36 0.36 0.37 0.40"}, "peaks_in_eV_(and_Mb)": {"r²SCAN, whole hole": "536.0 (1.04)", "r²SCAN, half a hole": "536.0 (1.13), 537.4 (1.12)", "LAK, whole hole": "535.8 (1.00)"}, "edge_eV": {"r²SCAN, whole hole": 532.0, "r²SCAN, half a hole": 531.83, "LAK, whole hole": 531.88}, "mean_energy_eV": {"r²SCAN, whole hole": 538.43, "r²SCAN, half a hole": 538.7, "LAK, whole hole": 538.34}}, "absorption_with_the_defect": {"cross-section_in_Mb_at_every_0.5_eV_from_528_eV": {"r²SCAN, whole hole": "0.00 0.00 0.00 0.00 0.01 0.05 0.12 0.16 0.25 0.38 0.58 0.76 0.86 0.95 0.93 0.89 0.91 0.91 0.91 0.81 0.70 0.65 0.59 0.54 0.55 0.52 0.45 0.43 0.47 0.49 0.45 0.41 0.40 0.41 0.38 0.32 0.30 0.32 0.33 0.35 0.37", "r²SCAN, half a hole": "0.00 0.00 0.00 0.00 0.03 0.08 0.13 0.20 0.27 0.40 0.55 0.65 0.80 0.93 0.94 0.95 0.97 1.08 1.11 0.99 0.93 0.84 0.71 0.71 0.72 0.65 0.57 0.58 0.63 0.61 0.54 0.52 0.52 0.49 0.42 0.38 0.37 0.37 0.39 0.41 0.40", "LAK, whole hole": "0.00 0.00 0.00 0.00 0.02 0.09 0.15 0.18 0.27 0.42 0.62 0.74 0.84 0.93 0.89 0.86 0.87 0.88 0.87 0.76 0.66 0.61 0.56 0.52 0.54 0.50 0.43 0.42 0.45 0.46 0.43 0.40 0.40 0.40 0.36 0.31 0.29 0.31 0.33 0.35 0.38"}, "peaks_in_eV_(and_Mb)": {"r²SCAN, whole hole": "534.6 (0.96), 536.8 (0.92), 542.4 (0.49)", "r²SCAN, half a hole": "536.8 (1.12), 542.1 (0.63)", "LAK, whole hole": "534.6 (0.93), 542.3 (0.46)"}, "edge_eV": {"r²SCAN, whole hole": 532.02, "r²SCAN, half a hole": 531.87, "LAK, whole hole": 531.89}, "mean_energy_eV": {"r²SCAN, whole hole": 538.57, "r²SCAN, half a hole": 538.84, "LAK, whole hole": 538.49}}, "change_from_the_perfect_film_eV": {"edge": {"r²SCAN, whole hole": 0.02, "r²SCAN, half a hole": 0.04, "LAK, whole hole": 0.01}, "mean energy": {"r²SCAN, whole hole": 0.14, "r²SCAN, half a hole": 0.15, "LAK, whole hole": 0.14}}, "run_times": ["r²SCAN ground state, with core levels and field gradients, in VASP, 2 runs (153 to 154 atoms): 402 to 414 s each on 16 vCPUs (AMD EPYC, Intel Xeon).", "r²SCAN single point with a core hole, and its absorption at that density, in VASP, 2 runs (153 to 154 atoms): 1,334 to 1,948 s each on 16 vCPUs (AMD EPYC, Intel Xeon).", "r²SCAN single point with half a core hole, and its absorption at that density, in VASP, 2 runs (153 to 154 atoms): 1,142 to 1,594 s each on 16 vCPUs (AMD EPYC, Intel Xeon).", "LAK single point with a core hole, and its absorption at that density, in VASP, 2 runs (153 to 154 atoms): 2,088 to 2,729 s each on 16 vCPUs (AMD EPYC).", "LAK ground state, with core levels and field gradients, in VASP, 2 runs (153 to 154 atoms): 596 to 978 s each on 16 vCPUs (Intel Xeon)."]}